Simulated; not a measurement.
{"formula": "Fe2CoPt4Cu", "space_group": "P4mm", "property": "Bader charges", "method": {"name": "r²SCAN, with Bader's analysis of the density", "program": "our DFT code", "known_error": "In our tests on over 100 crystals, our DFT code's and VASP's mean charges of an element differed by 0.01 e in the median, and by about 0.3 e at most, in perchlorates, where our DFT code's match a calculation with all the electrons."}, "notes": ["Sites are numbered by element in the order of the structure's list, and are given only where an element's atoms differ by 0.05 e or more.", "A Bader charge is not an oxidation state: in a salt it's usually smaller, and in an alloy it also counts how the atoms share the space.", "Our own script averages the atoms' charges, and gives any maximum of the density on a bond between two like atoms of a non-metal or metalloid to those atoms.", "Electrons between the atoms, as in an electride, count as an atom's unless the density has a maximum there.", "The values leave out spin–orbit coupling.", "The remaining notes are on the crystal's structure and ground state.", "r²SCAN puts the magnetic metals Cr, Fe and Co too low in energy beside many of their compounds, so one that has been made can seem unstable, most of all where that element is among its competing phases.", "r²SCAN can give a metal moments that are too large, or that the real one lacks, and can choose the wrong order."], "structure": {"cell": {"a": 2.728, "c": 14.667}, "sites": [["Fe", "1a", 0, 0, 0], ["Fe", "1a", 0, 0, 0.2543], ["Co", "1a", 0, 0, 0.5065], ["Pt", "1b", 0.5, 0.5, 0.1275], ["Pt", "1b", 0.5, 0.5, 0.3813], ["Pt", "1b", 0.5, 0.5, 0.6272], ["Pt", "1b", 0.5, 0.5, 0.8763], ["Cu", "1a", 0, 0, 0.7513]], "relaxed_in": "r²SCAN", "starting_structure": "a calculated one, made by putting other elements into a structure from the Materials Project or the Crystallography Open Database and relaxing it with the learned potential PET-OMat"}, "values": {"mean_charges_e": {"Fe": 0.79, "Co": 0.61, "Pt": -0.64, "Cu": 0.36}, "charges_of_unlike_sites_e": {"Pt1": -0.77, "Pt2": -0.68, "Pt3": -0.5, "Pt4": -0.59}, "mean_basin_volumes_Å3": {"Fe": 9.9, "Co": 9.9, "Pt": 17.3, "Cu": 10.3}}, "ground_state": {"method": "r²SCAN", "program": "our DFT code", "energy_above_hull_meV_per_atom": 53, "magnetic_order": "ferromagnetic"}, "run_times": {"this_property": ["Our DFT code, r²SCAN single point with Bader charges (8 atoms, 784 k-points, spin-polarised): 3.7 min on 4 vCPUs (AMD EPYC)."]}}